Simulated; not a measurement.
{"material": "amorphous Be₀.₇Ta₀.₃O₁.₄₅ on 4H-SiC", "family": "amorphous insulators on GaN and silicon carbide", "design": {"channel": "4H-SiC", "host": "Be", "guest": "Ta", "share": 0.3, "nitrogen": 0}, "what": "one periodic stack of amorphous Be₀.₇Ta₀.₃O₁.₄₅ and 4H-SiC(0001), with two interfaces", "formula": "Be33Ta14C120H24O80Si120", "method": "Quenched from the melt with the learned potential PET-MAD, and partly relaxed in r²SCAN with the channel's inner planes held. The barriers use this stack's line-up, HSE06 edges for the channel, and dielectric-dependent PBE0 edges for the vibrating glass. The channel is two mirrored halves, whose backs are capped with hydrogen and face each other across a gap.", "check_against_measurements": {"summary": "Barriers for holes were compared with 18 photoemission values from three groups, mostly of simple oxides on GaN. A change of insulator within one group's values was 0.63 eV off, against 1.03 eV for predicting no change, but among the metal oxides alone it was hardly better than predicting no change. Barriers for electrons failed the same check (1.6 eV off, no better than no change), and oxynitrides, the interface's own dipole and the other properties are unchecked.", "properties": {"barrier for holes": {"bar": "missed, with an error in a change of 0.63 eV, where 0.5 was allowed and predicting no change gives 1.03", "least_change_taken_as_resolved": "0.65 eV"}}, "failed": {"barrier for electrons": "an error in a change of 1.63 eV, against a bar of 0.50 and 1.60 for predicting no change"}}, "known_limit": "Against 12 measured cases on GaN and SiC, ten of this method's conduction edges were within about 0.8 eV, as often high as low. MgO's was about 3 eV too low, and that of an oxide of Al and Ti 1.5 eV too high. So a change in the barrier for electrons between insulators was no better than predicting none.", "caveats": ["By our own rule, a cell is partly crystallised if its cations' strongest Bragg peak is over half a perfect crystal's. Glassy ones have 0.15 to 0.4 of it, and some lie between.", "The hybrid's gaps of these glasses can miss those of real films by about 2 eV either way. Silica's is 9.9 eV against a measured 8.9 (Afanas'ev and Stesmans, 2000), and MgO's barriers on GaN are 2.3 eV for holes and 0.1 for electrons, against a measured 1.2 and 2.8 (Supardan and colleagues, 2019)."], "quench_ps": 13.8, "partly_crystallised": false, "strongest_bragg_peak_of_the_cations": 0.176, "barriers_ev": {"electrons": 0.68, "holes": 2.687}, "r2scan_gap_at_one_k_point_ev": 2.227, "largest_force_left_ev_angstrom": 0.025, "structure_from_learned_potential": {"lattice_angstrom": [[9.228, 5.328, 0.0], [-9.228, 5.328, 0.0], [0.0, 0.0, 44.238]], "sites_fractional": [["Si", 0.9976, 0.5007, 0.6217], ["Si", 0.1705, 0.8367, 0.6212], ["Si", 0.0021, 0.0028, 0.6181], ["Si", 0.172, 0.3374, 0.6191], ["Si", 0.3317, 0.6641, 0.6185], ["Si", 0.3334, 0.169, 0.6178], ["Si", 0.4997, 0.5036, 0.6184], ["Si", 0.6653, 0.8418, 0.6221], ["Si", 0.4954, 0.9982, 0.6201], ["Si", 0.6616, 0.3345, 0.6203], ["Si", 0.8323, 0.6675, 0.6204], ["Si", 0.8293, 0.1659, 0.6217], ["C", 0.1643, 0.6663, 0.6064], ["C", 0.3333, 0.0021, 0.605], ["C", 0.1676, 0.1697, 0.6042], ["C", 0.3341, 0.501, 0.6037], ["C", 0.4973, 0.8338, 0.6054], ["C", 0.4998, 0.3364, 0.6045], ["C", 0.6674, 0.6727, 0.6069], ["C", 0.8339, 0.0033, 0.6059], ["C", 0.664, 0.1671, 0.6067], ["C", 0.8313, 0.4994, 0.6061], ["C", 0.0007, 0.8331, 0.6064], ["C", 0.9994, 0.3335, 0.6076], ["Si", 0.1658, 0.6665, 0.5632], ["Si", 0.3334, 0.0, 0.5626], ["Si", 0.1669, 0.1675, 0.5621], ["Si", 0.3334, 0.5, 0.5619], ["Si", 0.4996, 0.8334, 0.5629], ["Si", 0.5002, 0.3338, 0.5622], ["Si", 0.667, 0.6684, 0.5633], ["Si", 0.833, 0.0007, 0.5631], ["Si", 0.6661, 0.1667, 0.5633], ["Si", 0.833, 0.4998, 0.5632], ["Si", 0.0001, 0.8328, 0.5631], ["Si", 0.9995, 0.3331, 0.5635], ["C", 0.1667, 0.5, 0.5485], ["C", 0.3333, 0.8333, 0.5485], ["C", 0.1667, 1.0, 0.5485], ["C", 0.3333, 0.3333, 0.5485], ["C", 0.5, 0.6667, 0.5485], ["C", 0.5, 0.1667, 0.5485], ["C", 0.6667, 0.5, 0.5485], ["C", 0.8333, 0.8333, 0.5485], ["C", 0.6667, 1.0, 0.5485], ["C", 0.8333, 0.3333, 0.5485], ["C", 0.0, 0.6667, 0.5485], ["C", 0.0, 0.1667, 0.5485], ["Si", 0.1667, 0.5, 0.5056], ["Si", 0.3333, 0.8333, 0.5056], ["Si", 0.1667, 1.0, 0.5056], ["Si", 0.3333, 0.3333, 0.5056], ["Si", 0.5, 0.6667, 0.5056], ["Si", 0.5, 0.1667, 0.5056], ["Si", 0.6667, 0.5, 0.5056], ["Si", 0.8333, 0.8333, 0.5056], ["Si", 0.6667, 1.0, 0.5056], ["Si", 0.8333, 0.3333, 0.5056], ["Si", 0.0, 0.6667, 0.5056], ["Si", 0.0, 0.1667, 0.5056], ["C", 0.1667, 0.6667, 0.4914], ["C", 0.3333, 0.0, 0.4914], ["C", 0.1667, 0.1667, 0.4914], ["C", 0.3333, 0.5, 0.4914], ["C", 0.5, 0.8333, 0.4914], ["C", 0.5, 0.3333, 0.4914], ["C", 0.6667, 0.6667, 0.4914], ["C", 0.8333, 0.0, 0.4914], ["C", 0.6667, 0.1667, 0.4914], ["C", 0.8333, 0.5, 0.4914], ["C", 0.0, 0.8333, 0.4914], ["C", 0.0, 0.3333, 0.4914], ["Si", 0.1667, 0.6667, 0.4487], ["Si", 0.3333, 0.0, 0.4487], ["Si", 0.1667, 0.1667, 0.4487], ["Si", 0.3333, 0.5, 0.4487], ["Si", 0.5, 0.8333, 0.4487], ["Si", 0.5, 0.3333, 0.4487], ["Si", 0.6667, 0.6667, 0.4487], ["Si", 0.8333, 0.0, 0.4487], ["Si", 0.6667, 0.1667, 0.4487], ["Si", 0.8333, 0.5, 0.4487], ["Si", 0.0, 0.8333, 0.4487], ["Si", 0.0, 0.3333, 0.4487], ["C", 1.0, 0.5, 0.4346], ["C", 0.1667, 0.8333, 0.4346], ["C", 0.0, 0.0, 0.4346], ["C", 0.1667, 0.3333, 0.4346], ["C", 0.3333, 0.6667, 0.4346], ["C", 0.3333, 0.1667, 0.4346], ["C", 0.5, 0.5, 0.4346], ["C", 0.6667, 0.8333, 0.4346], ["C", 0.5, 1.0, 0.4346], ["C", 0.6667, 0.3333, 0.4346], ["C", 0.8333, 0.6667, 0.4346], ["C", 0.8333, 0.1667, 0.4346], ["Si", 1.0, 0.5, 0.3918], ["Si", 0.1667, 0.8333, 0.3918], ["Si", 0.0, 0.0, 0.3918], ["Si", 0.1667, 0.3333, 0.3918], ["Si", 0.3333, 0.6667, 0.3918], ["Si", 0.3333, 0.1667, 0.3918], ["Si", 0.5, 0.5, 0.3918], ["Si", 0.6667, 0.8333, 0.3918], ["Si", 0.5, 1.0, 0.3918], ["Si", 0.6667, 0.3333, 0.3918], ["Si", 0.8333, 0.6667, 0.3918], ["Si", 0.8333, 0.1667, 0.3918], ["C", 0.1667, 0.6667, 0.3776], ["C", 0.3333, 0.0, 0.3776], ["C", 0.1667, 0.1667, 0.3776], ["C", 0.3333, 0.5, 0.3776], ["C", 0.5, 0.8333, 0.3776], ["C", 0.5, 0.3333, 0.3776], ["C", 0.6667, 0.6667, 0.3776], ["C", 0.8333, 0.0, 0.3776], ["C", 0.6667, 0.1667, 0.3776], ["C", 0.8333, 0.5, 0.3776], ["C", 0.0, 0.8333, 0.3776], ["C", 0.0, 0.3333, 0.3776], ["H", 0.1667, 0.6667, 0.3534], ["H", 0.3333, 0.0, 0.3534], ["H", 0.1667, 0.1667, 0.3534], ["H", 0.3333, 0.5, 0.3534], ["H", 0.5, 0.8333, 0.3534], ["H", 0.5, 0.3333, 0.3534], ["H", 0.6667, 0.6667, 0.3534], ["H", 0.8333, 0.0, 0.3534], ["H", 0.6667, 0.1667, 0.3534], ["H", 0.8333, 0.5, 0.3534], ["H", 0.0, 0.8333, 0.3534], ["H", 0.0, 0.3333, 0.3534], ["Si", 0.001, 0.5056, 0.0002], ["Si", 0.1644, 0.8351, 0.999], ["Si", 0.9973, 0.0063, 0.9987], ["Si", 0.1678, 0.3325, 0.9991], ["Si", 0.3378, 0.6675, 0.9999], ["Si", 0.3307, 0.171, 0.998], ["Si", 0.505, 0.5029, 0.0023], ["Si", 0.666, 0.8381, 0.001], ["Si", 0.4925, 0.9989, 0.0003], ["Si", 0.6701, 0.3355, 0.0011], ["Si", 0.8326, 0.666, 0.0004], ["Si", 0.8357, 0.1736, 1.0], ["C", 0.1703, 0.6703, 0.0131], ["C", 0.3285, 0.0032, 0.0136], ["C", 0.1664, 0.1682, 0.0144], ["C", 0.335, 0.4998, 0.0139], ["C", 0.4987, 0.8354, 0.0147], ["C", 0.5012, 0.334, 0.0139], ["C", 0.6691, 0.6712, 0.0148], ["C", 0.8312, 0.0043, 0.0142], ["C", 0.6646, 0.1661, 0.0135], ["C", 0.8344, 0.5021, 0.0158], ["C", 0.998, 0.8358, 0.0128], ["C", 0.0039, 0.3391, 0.0139], ["Si", 0.1674, 0.6673, 0.0565], ["Si", 0.3318, 0.0007, 0.0565], ["Si", 0.1666, 0.1667, 0.0566], ["Si", 0.3331, 0.4995, 0.0569], ["Si", 0.4996, 0.8338, 0.0571], ["Si", 0.4998, 0.333, 0.0569], ["Si", 0.6676, 0.6676, 0.0574], ["Si", 0.8331, 0.001, 0.0568], ["Si", 0.6664, 0.1664, 0.0567], ["Si", 0.8337, 0.5004, 0.0575], ["Si", 0.9999, 0.8341, 0.0562], ["Si", 0.001, 0.3343, 0.0566], ["C", 0.1667, 0.5, 0.071], ["C", 0.3333, 0.8333, 0.071], ["C", 0.1667, 1.0, 0.071], ["C", 0.3333, 0.3333, 0.071], ["C", 0.5, 0.6667, 0.071], ["C", 0.5, 0.1667, 0.071], ["C", 0.6667, 0.5, 0.071], ["C", 0.8333, 0.8333, 0.071], ["C", 0.6667, 1.0, 0.071], ["C", 0.8333, 0.3333, 0.071], ["C", 0.0, 0.6667, 0.071], ["C", 0.0, 0.1667, 0.071], ["Si", 0.1667, 0.5, 0.1138], ["Si", 0.3333, 0.8333, 0.1138], ["Si", 0.1667, 1.0, 0.1138], ["Si", 0.3333, 0.3333, 0.1138], ["Si", 0.5, 0.6667, 0.1138], ["Si", 0.5, 0.1667, 0.1138], ["Si", 0.6667, 0.5, 0.1138], ["Si", 0.8333, 0.8333, 0.1138], ["Si", 0.6667, 1.0, 0.1138], ["Si", 0.8333, 0.3333, 0.1138], ["Si", 0.0, 0.6667, 0.1138], ["Si", 0.0, 0.1667, 0.1138], ["C", 0.1667, 0.6667, 0.1281], ["C", 0.3333, 0.0, 0.1281], ["C", 0.1667, 0.1667, 0.1281], ["C", 0.3333, 0.5, 0.1281], ["C", 0.5, 0.8333, 0.1281], ["C", 0.5, 0.3333, 0.1281], ["C", 0.6667, 0.6667, 0.1281], ["C", 0.8333, 0.0, 0.1281], ["C", 0.6667, 0.1667, 0.1281], ["C", 0.8333, 0.5, 0.1281], ["C", 0.0, 0.8333, 0.1281], ["C", 0.0, 0.3333, 0.1281], ["Si", 0.1667, 0.6667, 0.1708], ["Si", 0.3333, 0.0, 0.1708], ["Si", 0.1667, 0.1667, 0.1708], ["Si", 0.3333, 0.5, 0.1708], ["Si", 0.5, 0.8333, 0.1708], ["Si", 0.5, 0.3333, 0.1708], ["Si", 0.6667, 0.6667, 0.1708], ["Si", 0.8333, 0.0, 0.1708], ["Si", 0.6667, 0.1667, 0.1708], ["Si", 0.8333, 0.5, 0.1708], ["Si", 0.0, 0.8333, 0.1708], ["Si", 0.0, 0.3333, 0.1708], ["C", 1.0, 0.5, 0.1849], ["C", 0.1667, 0.8333, 0.1849], ["C", 0.0, 0.0, 0.1849], ["C", 0.1667, 0.3333, 0.1849], ["C", 0.3333, 0.6667, 0.1849], ["C", 0.3333, 0.1667, 0.1849], ["C", 0.5, 0.5, 0.1849], ["C", 0.6667, 0.8333, 0.1849], ["C", 0.5, 1.0, 0.1849], ["C", 0.6667, 0.3333, 0.1849], ["C", 0.8333, 0.6667, 0.1849], ["C", 0.8333, 0.1667, 0.1849], ["Si", 1.0, 0.5, 0.2277], ["Si", 0.1667, 0.8333, 0.2277], ["Si", 0.0, 0.0, 0.2277], ["Si", 0.1667, 0.3333, 0.2277], ["Si", 0.3333, 0.6667, 0.2277], ["Si", 0.3333, 0.1667, 0.2277], ["Si", 0.5, 0.5, 0.2277], ["Si", 0.6667, 0.8333, 0.2277], ["Si", 0.5, 1.0, 0.2277], ["Si", 0.6667, 0.3333, 0.2277], ["Si", 0.8333, 0.6667, 0.2277], ["Si", 0.8333, 0.1667, 0.2277], ["C", 0.1667, 0.6667, 0.2419], ["C", 0.3333, 0.0, 0.2419], ["C", 0.1667, 0.1667, 0.2419], ["C", 0.3333, 0.5, 0.2419], ["C", 0.5, 0.8333, 0.2419], ["C", 0.5, 0.3333, 0.2419], ["C", 0.6667, 0.6667, 0.2419], ["C", 0.8333, 0.0, 0.2419], ["C", 0.6667, 0.1667, 0.2419], ["C", 0.8333, 0.5, 0.2419], ["C", 0.0, 0.8333, 0.2419], ["C", 0.0, 0.3333, 0.2419], ["H", 0.1667, 0.6667, 0.2661], ["H", 0.3333, 0.0, 0.2661], ["H", 0.1667, 0.1667, 0.2661], ["H", 0.3333, 0.5, 0.2661], ["H", 0.5, 0.8333, 0.2661], ["H", 0.5, 0.3333, 0.2661], ["H", 0.6667, 0.6667, 0.2661], ["H", 0.8333, 0.0, 0.2661], ["H", 0.6667, 0.1667, 0.2661], ["H", 0.8333, 0.5, 0.2661], ["H", 0.0, 0.8333, 0.2661], ["H", 0.0, 0.3333, 0.2661], ["Be", 0.1216, 0.7942, 0.8913], ["Be", 0.3308, 0.4763, 0.8888], ["O", 0.8535, 0.1713, 0.7507], ["O", 0.4243, 0.5276, 0.7327], ["O", 0.7936, 0.9157, 0.7971], ["O", 0.9726, 0.6051, 0.7085], ["O", 0.7546, 0.5244, 0.8612], ["O", 0.4717, 0.7261, 0.7009], ["O", 0.3647, 0.6601, 0.9631], ["O", 0.9729, 0.7054, 0.9123], ["Be", 0.7466, 0.6408, 0.837], ["Be", 0.9918, 0.6715, 0.9485], ["O", 0.3202, 0.7275, 0.8547], ["Ta", 0.5192, 0.6645, 0.9393], ["O", 0.1494, 0.0338, 0.7128], ["O", 0.6092, 0.892, 0.8673], ["Be", 0.693, 0.8218, 0.879], ["O", 0.1711, 0.3198, 0.962], ["O", 0.6275, 0.0201, 0.7103], ["O", 0.8574, 0.2058, 0.9633], ["O", 0.3048, 0.104, 0.753], ["Be", 0.2368, 0.7815, 0.7792], ["O", 0.4973, 0.0011, 0.9065], ["O", 0.1808, 0.4847, 0.8905], ["O", 0.1852, 0.2833, 0.7507], ["O", 0.1221, 0.8272, 0.7578], ["O", 0.3115, 0.7088, 0.7565], ["Be", 0.8983, 0.2277, 0.6872], ["O", 0.067, 0.2249, 0.8106], ["O", 0.6633, 0.8732, 0.6574], ["O", 0.1973, 0.8522, 0.6572], ["Be", 0.2926, 0.1318, 0.8804], ["O", 0.0115, 0.1881, 0.6984], ["O", 0.8773, 0.6874, 0.8134], ["O", 0.6413, 0.4748, 0.9164], ["O", 0.3612, 0.3766, 0.9136], ["O", 0.6917, 0.3527, 0.964], ["Be", 0.479, 0.7927, 0.8448], ["O", 0.8028, 0.1549, 0.6589], ["O", 0.8289, 0.6536, 0.6576], ["Ta", 0.2483, 0.2904, 0.8304], ["Be", 0.7824, 0.1959, 0.8417], ["O", 0.5991, 0.2732, 0.8143], ["O", 0.1961, 0.3452, 0.6564], ["O", 0.598, 0.913, 0.7614], ["O", 0.7916, 0.6775, 0.7603], ["Ta", 0.9888, 0.3308, 0.8949], ["O", 0.6054, 0.5586, 0.8154], ["O", 0.649, 0.4781, 0.7088], ["Be", 0.9768, 0.1563, 0.9486], ["O", 0.4881, 0.4908, 0.6558], ["O", 0.6444, 0.1537, 0.8594], ["O", 0.3645, 0.3332, 0.6986], ["Be", 0.4992, 0.4244, 0.7274], ["O", 0.0124, 0.0228, 0.762], ["Ta", 0.3348, 0.9352, 0.9287], ["Ta", 0.6973, 0.5114, 0.7838], ["O", 0.5315, 0.5149, 0.9642], ["Ta", 0.8069, 0.5102, 0.6859], ["Be", 0.6225, 0.8477, 0.7913], ["Be", 0.7202, 0.2624, 0.7925], ["O", 0.9855, 0.0285, 0.9633], ["O", 0.8623, 0.3704, 0.9152], ["Be", 0.0388, 0.5067, 0.6953], ["O", 0.6913, 0.7477, 0.9112], ["O", 0.3248, 0.4765, 0.7964], ["O", 0.3317, 0.1883, 0.961], ["Be", 0.6808, 0.0818, 0.7442], ["Ta", 0.788, 0.6381, 0.8943], ["O", 0.981, 0.4937, 0.6588], ["Be", 0.2843, 0.2905, 0.9441], ["Ta", 0.9755, 0.8413, 0.7786], ["O", 0.192, 0.1745, 0.8638], ["O", 0.1297, 0.6596, 0.8036], ["Ta", 0.9085, 0.1089, 0.786], ["O", 0.615, 0.169, 0.7638], ["O", 0.4904, 0.9898, 0.6579], ["Be", 0.6461, 0.9993, 0.6729], ["Be", 0.4611, 0.5782, 0.8188], ["O", 0.9839, 0.5147, 0.9632], ["O", 0.4585, 0.9811, 0.9643], ["Be", 0.2245, 0.9539, 0.7308], ["Be", 0.2875, 0.6652, 0.8883], ["Be", 0.3368, 0.9225, 0.675], ["O", 0.9842, 0.177, 0.9141], ["O", 0.0791, 0.9301, 0.8134], ["Be", 0.49, 0.3588, 0.9007], ["O", 0.516, 0.7453, 0.8151], ["O", 0.4209, 0.6485, 0.903], ["Be", 0.4713, 0.3375, 0.6694], ["O", 0.7886, 0.1727, 0.8073], ["O", 0.0939, 0.7588, 0.8572], ["Ta", 0.153, 0.1585, 0.6827], ["O", 0.3268, 0.6345, 0.6548], ["O", 0.8919, 0.3484, 0.7064], ["O", 0.6479, 0.8252, 0.9638], ["O", 0.3715, 0.4703, 0.8521], ["Be", 0.6782, 0.4866, 0.9515], ["O", 0.7833, 0.7664, 0.8617], ["O", 0.5377, 0.3841, 0.7612], ["O", 0.6417, 0.3457, 0.6577], ["Be", 0.0091, 0.5233, 0.7861], ["Be", 0.9339, 0.3322, 0.7391], ["Ta", 0.3507, 0.5234, 0.6863], ["Be", 0.587, 0.0178, 0.8785], ["Be", 0.1873, 0.7112, 0.8372], ["O", 0.3308, 0.9128, 0.7117], ["Be", 0.5716, 0.2432, 0.8512], ["O", 0.2349, 0.7539, 0.9094], ["O", 0.0521, 0.4421, 0.7623], ["O", 0.8338, 0.4388, 0.7858], ["Ta", 0.4577, 0.8445, 0.728], ["Ta", 0.2554, 0.477, 0.7571], ["O", 0.1852, 0.5001, 0.707], ["Be", 0.0174, 0.7934, 0.8326], ["O", 0.2322, 0.9933, 0.9017], ["O", 0.4617, 0.2461, 0.8758], ["O", 0.3608, 0.9433, 0.7927], ["O", 0.9286, 0.2808, 0.856], ["Be", 0.8446, 0.3534, 0.9499], ["O", 0.8266, 0.6414, 0.963], ["O", 0.0287, 0.0209, 0.6545], ["O", 0.339, 0.1852, 0.6551], ["Be", 0.17, 0.1295, 0.7458], ["O", 0.1482, 0.8173, 0.9616], ["O", 0.3408, 0.2134, 0.8098], ["Ta", 0.4383, 0.136, 0.7837]]}, "structure_after_r2scan": {"lattice_angstrom": [[9.228, 5.328, 0.0], [-9.228, 5.328, 0.0], [0.0, 0.0, 44.238]], "sites_fractional": [["Si", 0.9964, 0.4965, 0.6215], ["Si", 0.1708, 0.8335, 0.6209], ["Si", 0.0028, 0.9996, 0.6178], ["Si", 0.1713, 0.3332, 0.6189], ["Si", 0.3315, 0.6603, 0.6184], ["Si", 0.3333, 0.1656, 0.6172], ["Si", 0.4995, 0.5001, 0.6177], ["Si", 0.6654, 0.8376, 0.6215], ["Si", 0.4959, 0.9951, 0.6199], ["Si", 0.6622, 0.3321, 0.6197], ["Si", 0.833, 0.6661, 0.6198], ["Si", 0.8294, 0.1622, 0.6213], ["C", 0.164, 0.6629, 0.6065], ["C", 0.3336, 0.9992, 0.6048], ["C", 0.1675, 0.1667, 0.6039], ["C", 0.3336, 0.4977, 0.6036], ["C", 0.497, 0.8305, 0.6053], ["C", 0.4998, 0.3334, 0.6041], ["C", 0.6673, 0.6694, 0.6066], ["C", 0.8344, 0.0001, 0.6058], ["C", 0.6645, 0.1647, 0.6066], ["C", 0.8316, 0.4978, 0.6059], ["C", 0.0012, 0.8308, 0.6061], ["C", 0.9994, 0.3306, 0.6075], ["Si", 0.1658, 0.6659, 0.5632], ["Si", 0.3335, 0.9995, 0.5625], ["Si", 0.1668, 0.1671, 0.5619], ["Si", 0.3333, 0.4994, 0.5618], ["Si", 0.4993, 0.8327, 0.5628], ["Si", 0.5002, 0.3333, 0.562], ["Si", 0.6669, 0.6678, 0.5631], ["Si", 0.8333, 0.0001, 0.563], ["Si", 0.6661, 0.1662, 0.5632], ["Si", 0.8331, 0.4995, 0.563], ["Si", 0.0003, 0.8324, 0.563], ["Si", 0.9997, 0.3325, 0.5635], ["C", 0.1667, 0.5, 0.5485], ["C", 0.3333, 0.8333, 0.5485], ["C", 0.1667, 1.0, 0.5485], ["C", 0.3333, 0.3333, 0.5485], ["C", 0.5, 0.6667, 0.5485], ["C", 0.5, 0.1667, 0.5485], ["C", 0.6667, 0.5, 0.5485], ["C", 0.8333, 0.8333, 0.5485], ["C", 0.6667, 1.0, 0.5485], ["C", 0.8333, 0.3333, 0.5485], ["C", 0.0, 0.6667, 0.5485], ["C", 0.0, 0.1667, 0.5485], ["Si", 0.1667, 0.5, 0.5056], ["Si", 0.3333, 0.8333, 0.5056], ["Si", 0.1667, 1.0, 0.5056], ["Si", 0.3333, 0.3333, 0.5056], ["Si", 0.5, 0.6667, 0.5056], ["Si", 0.5, 0.1667, 0.5056], ["Si", 0.6667, 0.5, 0.5056], ["Si", 0.8333, 0.8333, 0.5056], ["Si", 0.6667, 1.0, 0.5056], ["Si", 0.8333, 0.3333, 0.5056], ["Si", 0.0, 0.6667, 0.5056], ["Si", 0.0, 0.1667, 0.5056], ["C", 0.1667, 0.6667, 0.4914], ["C", 0.3333, 0.0, 0.4914], ["C", 0.1667, 0.1667, 0.4914], ["C", 0.3333, 0.5, 0.4914], ["C", 0.5, 0.8333, 0.4914], ["C", 0.5, 0.3333, 0.4914], ["C", 0.6667, 0.6667, 0.4914], ["C", 0.8333, 0.0, 0.4914], ["C", 0.6667, 0.1667, 0.4914], ["C", 0.8333, 0.5, 0.4914], ["C", 0.0, 0.8333, 0.4914], ["C", 0.0, 0.3333, 0.4914], ["Si", 0.1667, 0.6667, 0.4487], ["Si", 0.3333, 0.0, 0.4487], ["Si", 0.1667, 0.1667, 0.4487], ["Si", 0.3333, 0.5, 0.4487], ["Si", 0.5, 0.8333, 0.4487], ["Si", 0.5, 0.3333, 0.4487], ["Si", 0.6667, 0.6667, 0.4487], ["Si", 0.8333, 0.0, 0.4487], ["Si", 0.6667, 0.1667, 0.4487], ["Si", 0.8333, 0.5, 0.4487], ["Si", 0.0, 0.8333, 0.4487], ["Si", 0.0, 0.3333, 0.4487], ["C", 1.0, 0.5, 0.4346], ["C", 0.1667, 0.8333, 0.4346], ["C", 0.0, 0.0, 0.4346], ["C", 0.1667, 0.3333, 0.4346], ["C", 0.3333, 0.6667, 0.4346], ["C", 0.3333, 0.1667, 0.4346], ["C", 0.5, 0.5, 0.4346], ["C", 0.6667, 0.8333, 0.4346], ["C", 0.5, 1.0, 0.4346], ["C", 0.6667, 0.3333, 0.4346], ["C", 0.8333, 0.6667, 0.4346], ["C", 0.8333, 0.1667, 0.4346], ["Si", 1.0, 0.5, 0.3918], ["Si", 0.1667, 0.8333, 0.3918], ["Si", 0.0, 0.0, 0.3918], ["Si", 0.1667, 0.3333, 0.3918], ["Si", 0.3333, 0.6667, 0.3918], ["Si", 0.3333, 0.1667, 0.3918], ["Si", 0.5, 0.5, 0.3918], ["Si", 0.6667, 0.8333, 0.3918], ["Si", 0.5, 1.0, 0.3918], ["Si", 0.6667, 0.3333, 0.3918], ["Si", 0.8333, 0.6667, 0.3918], ["Si", 0.8333, 0.1667, 0.3918], ["C", 0.1667, 0.6667, 0.3776], ["C", 0.3333, 0.0, 0.3776], ["C", 0.1667, 0.1667, 0.3776], ["C", 0.3333, 0.5, 0.3776], ["C", 0.5, 0.8333, 0.3776], ["C", 0.5, 0.3333, 0.3776], ["C", 0.6667, 0.6667, 0.3776], ["C", 0.8333, 0.0, 0.3776], ["C", 0.6667, 0.1667, 0.3776], ["C", 0.8333, 0.5, 0.3776], ["C", 0.0, 0.8333, 0.3776], ["C", 0.0, 0.3333, 0.3776], ["H", 0.1667, 0.6667, 0.3534], ["H", 0.3333, 0.0, 0.3534], ["H", 0.1667, 0.1667, 0.3534], ["H", 0.3333, 0.5, 0.3534], ["H", 0.5, 0.8333, 0.3534], ["H", 0.5, 0.3333, 0.3534], ["H", 0.6667, 0.6667, 0.3534], ["H", 0.8333, 0.0, 0.3534], ["H", 0.6667, 0.1667, 0.3534], ["H", 0.8333, 0.5, 0.3534], ["H", 0.0, 0.8333, 0.3534], ["H", 0.0, 0.3333, 0.3534], ["Si", 0.0002, 0.502, 0.0003], ["Si", 0.1643, 0.8319, 0.9986], ["Si", 0.9984, 0.0036, 0.9992], ["Si", 0.1665, 0.3297, 0.9991], ["Si", 0.338, 0.6677, 0.9997], ["Si", 0.331, 0.1705, 0.9987], ["Si", 0.5036, 0.5021, 0.0019], ["Si", 0.6674, 0.8383, 0.0009], ["Si", 0.4923, 0.9983, 0.9999], ["Si", 0.6701, 0.3334, 0.001], ["Si", 0.8321, 0.6638, 0.0003], ["Si", 0.8356, 0.1709, 0.0], ["C", 0.17, 0.6679, 0.0131], ["C", 0.3282, 0.0012, 0.0135], ["C", 0.1661, 0.1667, 0.0149], ["C", 0.334, 0.4989, 0.0132], ["C", 0.4993, 0.8351, 0.0144], ["C", 0.5025, 0.3346, 0.0138], ["C", 0.6687, 0.67, 0.0144], ["C", 0.8322, 0.0028, 0.0144], ["C", 0.6644, 0.1642, 0.0134], ["C", 0.8343, 0.5004, 0.0157], ["C", 0.9984, 0.8333, 0.0126], ["C", 0.0032, 0.3368, 0.014], ["Si", 0.1675, 0.6669, 0.0565], ["Si", 0.3314, 0.0, 0.0564], ["Si", 0.1664, 0.1664, 0.0568], ["Si", 0.3329, 0.4993, 0.0567], ["Si", 0.4997, 0.8338, 0.057], ["Si", 0.5003, 0.3333, 0.0569], ["Si", 0.6675, 0.6674, 0.0572], ["Si", 0.833, 0.0007, 0.0569], ["Si", 0.6662, 0.1658, 0.0566], ["Si", 0.8335, 0.5001, 0.0575], ["Si", 1.0, 0.8336, 0.0562], ["Si", 0.0009, 0.3339, 0.0567], ["C", 0.1667, 0.5, 0.071], ["C", 0.3333, 0.8333, 0.071], ["C", 0.1667, 1.0, 0.071], ["C", 0.3333, 0.3333, 0.071], ["C", 0.5, 0.6667, 0.071], ["C", 0.5, 0.1667, 0.071], ["C", 0.6667, 0.5, 0.071], ["C", 0.8333, 0.8333, 0.071], ["C", 0.6667, 1.0, 0.071], ["C", 0.8333, 0.3333, 0.071], ["C", 0.0, 0.6667, 0.071], ["C", 0.0, 0.1667, 0.071], ["Si", 0.1667, 0.5, 0.1138], ["Si", 0.3333, 0.8333, 0.1138], ["Si", 0.1667, 1.0, 0.1138], ["Si", 0.3333, 0.3333, 0.1138], ["Si", 0.5, 0.6667, 0.1138], ["Si", 0.5, 0.1667, 0.1138], ["Si", 0.6667, 0.5, 0.1138], ["Si", 0.8333, 0.8333, 0.1138], ["Si", 0.6667, 1.0, 0.1138], ["Si", 0.8333, 0.3333, 0.1138], ["Si", 0.0, 0.6667, 0.1138], ["Si", 0.0, 0.1667, 0.1138], ["C", 0.1667, 0.6667, 0.1281], ["C", 0.3333, 0.0, 0.1281], ["C", 0.1667, 0.1667, 0.1281], ["C", 0.3333, 0.5, 0.1281], ["C", 0.5, 0.8333, 0.1281], ["C", 0.5, 0.3333, 0.1281], ["C", 0.6667, 0.6667, 0.1281], ["C", 0.8333, 0.0, 0.1281], ["C", 0.6667, 0.1667, 0.1281], ["C", 0.8333, 0.5, 0.1281], ["C", 0.0, 0.8333, 0.1281], ["C", 0.0, 0.3333, 0.1281], ["Si", 0.1667, 0.6667, 0.1708], ["Si", 0.3333, 0.0, 0.1708], ["Si", 0.1667, 0.1667, 0.1708], ["Si", 0.3333, 0.5, 0.1708], ["Si", 0.5, 0.8333, 0.1708], ["Si", 0.5, 0.3333, 0.1708], ["Si", 0.6667, 0.6667, 0.1708], ["Si", 0.8333, 0.0, 0.1708], ["Si", 0.6667, 0.1667, 0.1708], ["Si", 0.8333, 0.5, 0.1708], ["Si", 0.0, 0.8333, 0.1708], ["Si", 0.0, 0.3333, 0.1708], ["C", 1.0, 0.5, 0.1849], ["C", 0.1667, 0.8333, 0.1849], ["C", 0.0, 0.0, 0.1849], ["C", 0.1667, 0.3333, 0.1849], ["C", 0.3333, 0.6667, 0.1849], ["C", 0.3333, 0.1667, 0.1849], ["C", 0.5, 0.5, 0.1849], ["C", 0.6667, 0.8333, 0.1849], ["C", 0.5, 1.0, 0.1849], ["C", 0.6667, 0.3333, 0.1849], ["C", 0.8333, 0.6667, 0.1849], ["C", 0.8333, 0.1667, 0.1849], ["Si", 1.0, 0.5, 0.2277], ["Si", 0.1667, 0.8333, 0.2277], ["Si", 0.0, 0.0, 0.2277], ["Si", 0.1667, 0.3333, 0.2277], ["Si", 0.3333, 0.6667, 0.2277], ["Si", 0.3333, 0.1667, 0.2277], ["Si", 0.5, 0.5, 0.2277], ["Si", 0.6667, 0.8333, 0.2277], ["Si", 0.5, 1.0, 0.2277], ["Si", 0.6667, 0.3333, 0.2277], ["Si", 0.8333, 0.6667, 0.2277], ["Si", 0.8333, 0.1667, 0.2277], ["C", 0.1667, 0.6667, 0.2419], ["C", 0.3333, 0.0, 0.2419], ["C", 0.1667, 0.1667, 0.2419], ["C", 0.3333, 0.5, 0.2419], ["C", 0.5, 0.8333, 0.2419], ["C", 0.5, 0.3333, 0.2419], ["C", 0.6667, 0.6667, 0.2419], ["C", 0.8333, 0.0, 0.2419], ["C", 0.6667, 0.1667, 0.2419], ["C", 0.8333, 0.5, 0.2419], ["C", 0.0, 0.8333, 0.2419], ["C", 0.0, 0.3333, 0.2419], ["H", 0.1667, 0.6667, 0.2661], ["H", 0.3333, 0.0, 0.2661], ["H", 0.1667, 0.1667, 0.2661], ["H", 0.3333, 0.5, 0.2661], ["H", 0.5, 0.8333, 0.2661], ["H", 0.5, 0.3333, 0.2661], ["H", 0.6667, 0.6667, 0.2661], ["H", 0.8333, 0.0, 0.2661], ["H", 0.6667, 0.1667, 0.2661], ["H", 0.8333, 0.5, 0.2661], ["H", 0.0, 0.8333, 0.2661], ["H", 0.0, 0.3333, 0.2661], ["Be", 0.0925, 0.7036, 0.8906], ["Be", 0.3269, 0.4481, 0.8882], ["O", 0.857, 0.1483, 0.7509], ["O", 0.4268, 0.5156, 0.7323], ["O", 0.7989, 0.8859, 0.7958], ["O", 0.9691, 0.5899, 0.7082], ["O", 0.7511, 0.5006, 0.8621], ["O", 0.4765, 0.7141, 0.6999], ["O", 0.3663, 0.6672, 0.9622], ["O", 0.9653, 0.6747, 0.9123], ["Be", 0.7438, 0.6115, 0.8368], ["Be", 0.9892, 0.6573, 0.9494], ["O", 0.3253, 0.7033, 0.8531], ["Ta", 0.5238, 0.6704, 0.9395], ["O", 0.1526, 0.0186, 0.7124], ["O", 0.6136, 0.8698, 0.8636], ["Be", 0.6965, 0.8037, 0.8772], ["O", 0.1643, 0.3119, 0.9617], ["O", 0.6298, 0.004, 0.7102], ["O", 0.8588, 0.2006, 0.9633], ["O", 0.3085, 0.0828, 0.7525], ["Be", 0.2366, 0.7574, 0.778], ["O", 0.497, 0.9375, 0.908], ["O", 0.1762, 0.4574, 0.8862], ["O", 0.1909, 0.2651, 0.749], ["O", 0.1216, 0.8057, 0.757], ["O", 0.3133, 0.6878, 0.7558], ["Be", 0.8992, 0.2124, 0.687], ["O", 0.0667, 0.2011, 0.8108], ["O", 0.6628, 0.865, 0.6569], ["O", 0.1982, 0.8466, 0.6569], ["Be", 0.3049, 0.1327, 0.8834], ["O", 0.0118, 0.1722, 0.698], ["O", 0.8724, 0.6523, 0.8131], ["O", 0.635, 0.4615, 0.9168], ["O", 0.3465, 0.3386, 0.9114], ["O", 0.6917, 0.3473, 0.9637], ["Be", 0.4823, 0.7678, 0.8423], ["O", 0.8034, 0.147, 0.6586], ["O", 0.8319, 0.6572, 0.6573], ["Ta", 0.249, 0.264, 0.8307], ["Be", 0.7619, 0.1464, 0.8422], ["O", 0.6025, 0.2529, 0.8137], ["O", 0.1958, 0.3361, 0.6563], ["O", 0.6043, 0.8915, 0.7608], ["O", 0.7963, 0.6504, 0.7602], ["Ta", 0.9849, 0.305, 0.8942], ["O", 0.6047, 0.5302, 0.8149], ["O", 0.6493, 0.4745, 0.7077], ["Be", 0.9866, 0.1558, 0.9502], ["O", 0.4874, 0.4848, 0.6552], ["O", 0.623, 0.1152, 0.8589], ["O", 0.367, 0.3237, 0.698], ["Be", 0.5025, 0.4145, 0.7266], ["O", 0.0214, 0.0041, 0.7632], ["Ta", 0.3344, 0.9049, 0.9287], ["Ta", 0.6993, 0.483, 0.7838], ["O", 0.5274, 0.5185, 0.9631], ["Ta", 0.8071, 0.5104, 0.6843], ["Be", 0.6274, 0.8208, 0.7899], ["Be", 0.7211, 0.2358, 0.7926], ["O", 0.9884, 0.0225, 0.9637], ["O", 0.8674, 0.3568, 0.9146], ["Be", 0.0316, 0.4881, 0.6956], ["O", 0.6923, 0.7381, 0.9102], ["O", 0.3261, 0.4499, 0.7961], ["O", 0.3336, 0.1926, 0.9625], ["Be", 0.6844, 0.0596, 0.7442], ["Ta", 0.7825, 0.6193, 0.8941], ["O", 0.9737, 0.4835, 0.6586], ["Be", 0.2769, 0.2761, 0.9439], ["Ta", 0.9744, 0.8165, 0.7788], ["O", 0.1916, 0.1466, 0.8637], ["O", 0.1306, 0.6339, 0.8024], ["Ta", 0.9082, 0.0836, 0.7863], ["O", 0.6166, 0.1453, 0.7635], ["O", 0.4913, 0.984, 0.6578], ["Be", 0.6458, 0.9895, 0.6723], ["Be", 0.4624, 0.5498, 0.8182], ["O", 0.9824, 0.5068, 0.9631], ["O", 0.458, 0.983, 0.9638], ["Be", 0.224, 0.9334, 0.73], ["Be", 0.2894, 0.6391, 0.8869], ["Be", 0.3376, 0.911, 0.6746], ["O", 0.993, 0.1642, 0.9152], ["O", 0.0804, 0.8887, 0.8141], ["Be", 0.4894, 0.342, 0.9011], ["O", 0.5181, 0.7172, 0.813], ["O", 0.4155, 0.618, 0.903], ["Be", 0.4717, 0.3319, 0.6684], ["O", 0.7793, 0.1363, 0.8075], ["O", 0.0796, 0.6987, 0.8566], ["Ta", 0.157, 0.1476, 0.6828], ["O", 0.3255, 0.6282, 0.6547], ["O", 0.8968, 0.3306, 0.707], ["O", 0.6545, 0.83, 0.9635], ["O", 0.3737, 0.4457, 0.8516], ["Be", 0.6803, 0.4804, 0.9515], ["O", 0.7798, 0.7409, 0.8603], ["O", 0.5417, 0.3663, 0.7596], ["O", 0.6434, 0.344, 0.6571], ["Be", 0.0096, 0.4959, 0.7854], ["Be", 0.9401, 0.3087, 0.7387], ["Ta", 0.3489, 0.5132, 0.6853], ["Be", 0.5763, 0.98, 0.8781], ["Be", 0.1881, 0.6746, 0.8361], ["O", 0.3316, 0.894, 0.7112], ["Be", 0.5698, 0.2219, 0.8508], ["O", 0.2241, 0.7185, 0.9077], ["O", 0.0561, 0.419, 0.7617], ["O", 0.8365, 0.4092, 0.7853], ["Ta", 0.4602, 0.8278, 0.7276], ["Ta", 0.2598, 0.4578, 0.7572], ["O", 0.1841, 0.488, 0.706], ["Be", 0.0147, 0.7452, 0.8315], ["O", 0.2772, 0.0125, 0.9069], ["O", 0.4703, 0.2405, 0.8746], ["O", 0.3617, 0.9184, 0.7914], ["O", 0.9055, 0.2237, 0.8579], ["Be", 0.8475, 0.3444, 0.9497], ["O", 0.8249, 0.6355, 0.9626], ["O", 0.033, 0.0144, 0.6542], ["O", 0.3403, 0.1798, 0.6544], ["Be", 0.1741, 0.1101, 0.7455], ["O", 0.1474, 0.8048, 0.9609], ["O", 0.3398, 0.1866, 0.8094], ["Ta", 0.4393, 0.1114, 0.7832]]}, "definitions": "The barrier for holes is the channel's valence edge less the insulator's, and that for electrons is the insulator's conduction edge less the channel's. By our own rule, the glass's valence edge passes over one filled level for every 20 anions, which in oxides usually puts it 0.2 to 0.7 eV under the highest, and with nitrogen can put it further. Its conduction edge passes over up to as many empty levels that are spread over fewer than ten atoms.", "run_times": ["r²SCAN and HSE06 on the channel's crystal (8 atoms): 8 s on 16 vCPUs (Intel Xeon).", "melt, quench and vibrations of the glass with PET-MAD, 6 runs (130 atoms): 1,464 to 1,588 s each on 4 vCPUs (Intel Xeon).", "r²SCAN relaxation of the glass in the DFT code, 6 runs (130 atoms): 190 to 604 s each on 16 vCPUs (AMD EPYC, Intel Xeon).", "levels of the glass in the DFT code, once with HSE06 and twice with dielectric-dependent PBE0, 6 runs (130 atoms): 199 to 455 s each on 16 vCPUs (AMD EPYC, Intel Xeon).", "melt and quench of the insulator on the channel with PET-MAD, 10 runs (295 atoms): 1,295 to 3,525 s each on 16 vCPUs (AMD EPYC, Intel Xeon).", "r²SCAN relaxation of the stack in the DFT code, 10 runs (391 atoms): 182 to 538 s each on 16 vCPUs (AMD EPYC, Intel Xeon)."]}